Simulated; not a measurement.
{"formula": "Mn3Si", "space_group": "Pmm2", "property": "altermagnetism and spin splitting", "method": {"name": "r²SCAN", "program": "dft", "known_error": "Its classing of a given order agreed with a second analysis for all 137 antiferromagnets in our tests, so it is as sure as the calculated order and structure."}, "notes": ["These values belong to the calculated collinear order, which may well not be the real one, and another order would have others.", "The remaining notes are on the crystal's structure and ground state.", "Another structure of this formula, one from the Materials Project in space group I4mm, lies 59 meV per atom below the crystal.", "r²SCAN can give a metal moments that are too large, or that the real one lacks, and can choose the wrong order.", "r²SCAN's large moments on Mn made several metals' volumes over 5% too large in our tests."], "caution": "The crystal's structure or ground state is in some doubt; see the notes after the results.", "structure": {"cell": {"a": 3.509, "b": 5.311, "c": 2.782}, "sites": [["Mn", "1a", 0, 0, 0], ["Mn", "2h", 0.5, 0.2587, 0.4563], ["Si", "1b", 0, 0.5, 0.953]], "relaxed_in": "r²SCAN", "starting_structure": "a calculated one from the Alexandria database"}, "values": {"is_altermagnet": false, "largest_spin_moment_within_a_sphere_μB": 3.35}, "measured": ["Measured on Mn3Si (Heusler type, Fm-3m): ordered moment 2 μB (for Mn, Mn I site, approximate).", "Measured on Mn3Si (DO3, Fm-3m): ordered moment 1.72 μB (for Mn, B site).", "Measured on Mn3Si (Heusler type, Fm-3m): ordered moment 0.2 μB (for Mn, Mn II site, approximate)."], "ground_state": {"method": "r²SCAN", "program": "dft", "energy_above_hull_meV_per_atom": 121, "magnetic_order": "antiferromagnetic"}, "notes_on_the_results": {"notes": ["In the calculated order, spins are opposed in all of the Mn2–Mn2 pairs at 2.56 Å and in all of the Mn1–Mn2 pairs at 2.56 Å. An element's sites are numbered as they come in the structure. The real crystal's pattern can be another.", "It isn't an altermagnet, since a translation takes one spin's atoms to the other's, which makes the two spins' bands the same at every k-point. None of the orders that were searched is one.", "The remaining notes are on the crystal's structure and ground state.", "The crystal's relaxation began in space group P4/mmm with 4 atoms in the primitive cell, and didn't keep that symmetry.", "The crystal lies 121 meV per atom above another structure of this formula, one from our own calculations in space group I4/mmm."]}}